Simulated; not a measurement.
{"formula": "ScTiAs2", "space_group": "R-3m", "property": "electric field gradients and quadrupole couplings", "method": {"name": "r²SCAN", "program": "dft", "known_error": "In our tests on 74 crystals, none a known magnet or with a U, 83 quadrupole couplings lay typically 10% from the measured ones, but small ones can be far off, and in four salts with nearly degenerate d orbitals Fe's Mössbauer splittings were mostly 1.6 to 3 times too large."}, "notes": ["The gradients are for atoms at rest. Vzz is the tensor's principal value of largest size. A coupling is the size of eQVzz/h, for the isotope's tabulated quadrupole moment Q (Stone, IAEA, INDC(NDS)-0833, 2021).", "The gradients are those of the magnetic state, whose order, uneven filling of the orbitals or slight distortion can give a site a gradient or an asymmetry that the structure's symmetry forbids. Where it makes a site's atoms differ, the largest is given. An NQR line leaves out the hyperfine field of that order, which would split it."], "caution": "Some of these results are doubtful; see the notes after them.", "values": {"sites": {"Sc": {"Vzz_1e21_V_per_m2": 0.43, "asymmetry": 0.0, "isotope": "45Sc", "quadrupole_coupling_size_MHz": 2.29, "highest_NQR_line_MHz": 0.491}, "Ti": {"Vzz_1e21_V_per_m2": -1.11, "asymmetry": 0.0, "isotope": "49Ti", "quadrupole_coupling_size_MHz": 6.62, "highest_NQR_line_MHz": 1.42}, "As": {"Vzz_1e21_V_per_m2": -0.69, "asymmetry": 0.0, "Vzz_axis": "along c", "isotope": "75As", "quadrupole_coupling_size_MHz": 5.16, "highest_NQR_line_MHz": 2.58}}}, "structure": {"cell": {"a": 3.748, "c": 18.531}, "sites": [["Sc", "3a", 0, 0, 0], ["Ti", "3b", 0, 0, 0.5], ["As", "6c", 0, 0, 0.2458]], "relaxed_in": "r²SCAN", "starting_structure": "a calculated one from the Alexandria database"}, "ground_state": {"method": "r²SCAN", "program": "dft", "energy_above_hull_meV_per_atom": 51, "magnetic_order": "ferromagnetic", "kind_of_order_is_decided_in_this_method": false}, "notes_on_the_results": {"notes": ["By Löwdin's projections, As's p orbital along the axis of Vzz holds 1.36 electrons, and the two across it 1.35 each on average. These counts move charge from anions to cations, so they compare only between sites with like neighbours, and to about 0.03 electron. In our tests an imbalance of under 0.2 electron followed the gradient poorly.", "At Sc and Ti, a coarser mesh of k-points may change the gradient by up to a quarter, or by 0.04 × 10²¹ V/m² where it is small.", "The remaining notes are on the crystal's structure and ground state.", "The magnetic order is undecided, since the lowest states are too close to rank with confidence. DFT often gives a metal weak moments that the real one lacks, so this one's may not be real."]}, "run_times": {"this_property": ["r²SCAN single point with electric field gradients, 2 runs (4 atoms, spin-polarised): 36 s (5,324 k-points) and 85 s (13,500 k-points) on 16 vCPUs (AMD EPYC).", "r²SCAN single point (4 atoms, 3,136 k-points, spin-polarised): 23 s on 16 vCPUs (AMD EPYC).", "Together these used 38 vCPU-minutes."]}}